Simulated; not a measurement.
{"formula": "CaAu10Ga2", "space_group": "Fmmm", "property": "orbital make-up of the electronic states", "method": {"name": "r²SCAN, with Löwdin's projections of the states", "program": "our DFT code", "known_error": "In our tests on 61 crystals, our DFT code and VASP agreed within 0.05 eV on a centre and 1 point on a share nine times in ten, but another choice of orbitals often changes a share by 10 to 60% of itself, and typically moves a centre by 0.1 eV, or by 0.3 for an early metal's d and 0.7 for a metal's p."}, "notes": ["Our DFT code projects the states on free atoms' orbitals, made orthogonal by Löwdin's method, and our own script averages over energy, so counts and shares are approximate.", "A shell's centre is the mean energy of the middle 80% of its filled states, over all its element's atoms, and its marks are the means around their 10% and 90% points. Its count includes its share of the bonds, so a formally empty shell has one too.", "Energies are from the Fermi level, and states are counted down to −12 eV, or −17 for Ga 4s and Ga 4p. A shell may have gaps between its marks, so its centre is a mean and needn't be a level. Weight in a distant band can pull a mark far out, and the centre too.", "Densities of states are of both spins, and are converged to about 5%, except beside narrow peaks and in dips. Those at the Fermi level are averaged over about 0.1 eV, so beside a steep edge they take in its tail.", "The empty d shell of Ca is projected on for the shares, and not for the counts.", "The d shell of Ca is wide enough to take in part of the neighbours' states, so its weight at the Fermi level can be too high.", "These states are calculated without spin–orbit coupling, which would split Au 5d."], "caution": "Some of these results are doubtful; see the notes after them.", "values": {"filled_shells": {"Au 5d": {"electrons_per_atom": 9.7, "centre_eV": -4.63, "lower_mark_eV": -6.4, "upper_mark_eV": -2.8}, "Ga 4s": {"electrons_per_atom": 1.2, "centre_eV": -7.61, "lower_mark_eV": -10.5, "upper_mark_eV": -1.5}, "Ga 4p": {"electrons_per_atom": 2.6, "centre_eV": -4.57, "lower_mark_eV": -8.4, "upper_mark_eV": -0.8}}, "states_at_the_fermi_level_per_eV_per_atom": 0.27, "mean_states_per_eV_per_atom_in_ranges_from_the_fermi_level": {"−1.5 to 0 eV": 0.28, "−0.3 to 0 eV": 0.25, "0 to 0.3 eV": 0.3, "0 to 1.5 eV": 0.31}, "shares_at_the_fermi_level_percent": {"Au 5d": 21, "Ga 4p": 18, "Ga 4s": 6, "Ca 3d": 6, "the rest": 48}, "states_at_the_fermi_level_per_eV_per_atom_of_its_element": {"Ca 3d": 0.2, "Au 5d": 0.076, "Ga 4s": 0.11, "Ga 4p": 0.32}}, "structure": {"cell": {"a": 5.589, "b": 12.38, "c": 14.193}, "sites": [["Ca", "4a", 0, 0, 0], ["Au", "8e", 0.25, 0.25, 0], ["Au", "16m", 0, 0.1137, 0.3771], ["Au", "16m", 0, 0.1572, 0.1645], ["Ga", "8d", 0.25, 0, 0.25]], "relaxed_in": "r²SCAN", "starting_structure": "a calculated one from the Alexandria database"}, "ground_state": {"method": "r²SCAN", "program": "our DFT code", "energy_above_hull_meV_per_atom": 42, "magnetic_order": "none"}, "notes_on_the_results": {"notes": ["Within 1.5 eV of the Fermi level the density of states, per eV and atom and averaged over about 0.1 eV, is highest (0.35) at the upper end of that range. Within 1.5 eV of the Fermi level it is lowest (0.21) at −0.35 eV.", "The rest of the states lies in shells that aren't named, such as most elements' outer s, or in no orbital, as between the atoms. At the Fermi level it is so large that the named shells are a poor description. Most metals' empty p shells aren't projected on, so their neighbours' counts and shares take in part of that weight."]}, "run_times": {"this_property": ["Our DFT code, r²SCAN single point with density of states, 2 runs (13 atoms, 8×8×8 k-mesh, 14×14×14 k-mesh for the density of states): 55 to 90 s each on 16 vCPUs.", "Of these, the runs added for the analysis of the shells (methods run: r²SCAN) used 24 vCPU-minutes.", "Of these, the runs added for the analysis of the Fermi level (methods run: r²SCAN) used 15 vCPU-minutes.", "A calculation may also rest on runs that weren't added for it."]}}